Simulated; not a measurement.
{"formula": "Ba2TaNbO6", "space_group": "Fm-3m", "property": "magnetic ground state among collinear orders", "method": {"name": "r²SCAN", "program": "dft", "known_error": "On oxides and halides that come out as metals without a U in our tests, it told rightly whether a magnet has a net moment or is an antiferromagnet in 25 of 44, and gave moments to 32 of 38 that have no magnetic order. Its competing phases and elements may have used any of our builds. Put on one zero, their energies agreed within 0.13 meV per atom in nine of ten, but about one magnetic run in fifty ended in another state."}, "notes": ["The moments are spins alone, and a site's is that within a sphere whose radius is about 0.4 of its atom's shortest bond.", "The values with spin–orbit coupling rest on a further run, with no atom moved and the spins started along c. All the others leave it out.", "Without a U, r²SCAN can turn an insulating oxide or halide with moments into a metal.", "r²SCAN can give a metal moments that are too large, or that the real one lacks, and can choose the wrong order."], "caution": "Some of these results are doubtful; see the notes after them.", "structure": {"cell": {"a": 8.198}, "sites": [["Ba", "8c", 0.25, 0.25, 0.25], ["Ta", "4a", 0, 0, 0], ["Nb", "4b", 0.5, 0.5, 0.5], ["O", "24e", 0.2474, 0, 0]], "relaxed_in": "r²SCAN", "starting_structure": "a calculated one from the Alexandria database"}, "values": {"magnetic_order": "antiferromagnetic", "kind_of_order_is_decided_in_this_method": false, "net_moment_μB_per_formula_unit": 0.0, "site_moments_μB": {"Nb": [0.17, -0.17]}, "with_spin_orbit": {"sizes_of_spin_moments_μB": {"Nb": 0.27}}, "without_it_on_the_same_k_points": {"sizes_of_spin_moments_μB": {"Nb": 0.28}}, "list_of_orders": [{"order": "the ground state's order (spins opposed in 2/3 of the Nb–Nb pairs at 5.80 Å)", "energy_meV_per_magnetic_atom": -6.0}, {"order": "no moments", "energy_meV_per_magnetic_atom": 0}]}, "ground_state": {"method": "r²SCAN", "program": "dft", "energy_above_hull_meV_per_atom": 18}, "notes_on_the_results": {"notes": ["By their coarse meshes of k-points, the list's energies can be several meV off.", "The magnetic order is undecided, since the lowest states are too close to rank with confidence. The values are for one of them. Spins are opposed in 2/3 of the Nb–Nb pairs at 5.80 Å and in none at 8.20 Å. The spins form alternating (100) layers, 4.1 Å apart.", "This is the lowest state found from six collinear starts. The list's distances and energies, per Nb, are from rougher runs with fewer k-points, on the structure relaxed from parallel spins. With the two compared states relaxed and with the full k-points, this state lies 1.3 meV per Nb below the state without moments."]}}